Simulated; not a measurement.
{"formula": "CsTeSe3", "space_group": "P2_1/c", "property": "point defect", "of": {"defect": "I on Se's site", "site": ["Se", "4e", 0.3469, 0.0059, 0.7095]}, "method": {"name": "HSE06 supercell at one k-point, with the atoms held where r²SCAN+rVV10 left them after a search in PBEsol, and corrected for its size", "program": "VASP 6.6.1, with our DFT code for the band gap and the permittivities, and pydefect 0.10.1 for the correction", "known_error": "Twenty donors' levels were 0.13 eV from measured ones on average, but the eight deeper than 0.1 eV were 0.3 off and the worst 1.2."}, "notes": ["Charges from +1 to −1 were calculated, in a supercell of 60 atoms whose images lie 10.1 Å apart. There, at one mean-value k-point, away from Γ, VASP relaxed 13 defect structures with PBEsol, and then, with r²SCAN+rVV10, the best at each charge that the defect held. A relaxation stops, often at its first step in the second functional, once it is predicted to gain under 4 meV more in the first or 8 meV in the second, and that gain is counted. One that runs out of steps may have up to 50 meV left. The size correction (after Kumagai and Oba) uses a static permittivity of 8 to 23 by axis. Of three sites it is on the one that is lowest at a charge of +1, by 0.10 and 0.42 eV in PBEsol. Its other charges were started only there, and on another site its levels may differ.", "Only the nearest neighbours are listed, so longer bonds may be left out.", "The remaining notes are on the crystal's structure and ground state.", "Without spin–orbit coupling, a narrow gap in r²SCAN+rVV10 of a compound of Sb, Te, Hg or Tl can be too wide as well as too narrow."], "structure": {"cell": {"a": 7.44, "b": 6.756, "c": 13.426, "beta": 95.66}, "sites": [["Cs", "4e", 0.1384, 0.1104, 0.3568], ["Te", "4e", 0.3762, 0.5663, 0.6246], ["Se", "4e", 0.1151, 0.5975, 0.4678], ["Se", "4e", 0.3469, 0.0059, 0.7095], ["Se", "4e", 0.4528, 0.1982, 0.5798]], "relaxed_in": "r²SCAN+rVV10", "starting_structure": "a calculated one from the Materials Project"}, "values": {"host_band_gap_eV": 1.3, "stable_charges": [1, -1], "transition_levels": [{"charges": "+1/-1", "above_valence_band_eV": 0.49, "below_conduction_band_eV": 0.81}]}, "ground_state": {"method": "r²SCAN+rVV10", "program": "our DFT code", "energy_above_hull_meV_per_atom": 0, "magnetic_order": "none"}, "notes_on_the_results": {"notes": ["VASP then ran HSE06 on four of the defect's structures and on the perfect cell, with the atoms held. Those are the states that were stable in r²SCAN or might become so, and the hybrid hasn't tested any other charge. The valence-band top is the perfect cell's highest level, moved by r²SCAN's step from its k-point to the true top, and the gap of 1.3 eV is HSE06's by our DFT code. These values leave out spin–orbit coupling, which narrows the ground state's gap by 0.02 eV.", "As the Fermi level rises through the gap, the defect's charge goes from +1 to −1. (+1/−1) lies 0.49 eV above the valence-band top and 0.81 eV below the conduction-band bottom. It takes more than one electron at once (negative U), and there the charge 0 lies 0.13 eV higher.", "Counting from the valence-band top, the study from r²SCAN+rVV10's energies, in the same gap, has (+1/−1) at 0.42 eV.", "At a charge of +1, it has 1 Se at 2.94 Å and 2 Te at 3.34 Å, where Se had 1 Se at 2.37 Å and 2 Te at 2.91 to 3.20 Å, and lies 0.3 Å off the site, and one Se atom has moved 0.8 Å away from the defect's site. At a charge of −1, it has 2 Te at 3.25 to 3.29 Å, 3 Se at 3.41 to 3.86 Å and 2 Cs at 3.50 to 3.64 Å, where Se had 2 Se at 2.37 to 3.70 Å, 2 Te at 2.91 to 3.20 Å and 1 Cs at 3.69 Å, and lies 0.7 Å off the site, and one Se atom has moved 0.7 Å off its site."]}, "run_times": {"this_property": ["Our DFT code, r²SCAN single point (20 atoms, 18 k-points): 13 s on 4 vCPUs (Intel Xeon 6975P-C).", "Our DFT code, r²SCAN single point (20 atoms, 60 k-points): 12 s on 16 vCPUs (AMD EPYC).", "Our DFT code, r²SCAN single point with band energies, 4 runs (20 atoms): from 16 s (18 k-points, bands at 10 k-points) to 97 s (18 k-points, bands at 26 k-points) on 4 vCPUs, summing to 4.0 min.", "Our DFT code, HSE06 single point with band energies (20 atoms, 24 k-points, bands at 3 k-points): 6.1 min on 32 vCPUs (Intel Xeon).", "Our DFT code, r²SCAN DFPT Γ-point phonons, permittivity and Born charges with their ground state (20 atoms, 36 k-points, further k-points of its own for the field's response): 4.0 min on 16 vCPUs (AMD EPYC).", "pydefect, finite-size charge corrections, 41 runs: 2 to 6 s each on 4 vCPUs (AMD EPYC), summing to 2.6 min.", "Its runs, timed or not, include those on the perfect crystal, and the semilocal search for the defect's structures."]}}